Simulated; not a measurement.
{"formula": "Y6Ge2Te3S", "space_group": "C2/m", "property": "orbital make-up of the electronic states", "method": {"name": "r²SCAN+rVV10, with Löwdin's projections of the states", "program": "our DFT code", "known_error": "In our tests on 61 crystals, our DFT code and VASP agreed within 0.05 eV on a centre and 1 point on a share nine times in ten, but another choice of orbitals often changes a share by 10 to 60% of itself, and typically moves a centre by 0.1 eV, or by 0.3 for an early metal's d and 0.7 for a metal's p."}, "notes": ["Our DFT code projects the states on free atoms' orbitals, made orthogonal by Löwdin's method, and our own script averages over energy, so counts and shares are approximate.", "A shell's centre is the mean energy of the middle 80% of its filled states, over all its element's atoms, and its marks are the means around their 10% and 90% points. Its count includes its share of the bonds, so a formally empty shell has one too.", "Energies are from the Fermi level, and states are counted down to −17 eV. A shell may have gaps between its marks, so its centre is a mean and needn't be a level. Weight in a distant band can pull a mark far out, and the centre too.", "Densities of states are of both spins, and are converged to about 5%, except beside narrow peaks and in dips. Those at the Fermi level are averaged over about 0.1 eV, so beside a steep edge they take in its tail.", "The rest of the states lies in shells that aren't named, such as most elements' outer s, or in no orbital, as between the atoms. Most metals' empty p shells aren't projected on, so their neighbours' counts and shares take in part of that weight.", "The d shell of Y is wide enough to take in part of the neighbours' states, so its weight in the filled states and at the Fermi level can be too high.", "These states are calculated without spin–orbit coupling, which would split Te 5p."], "structure": {"cell": {"a": 18.503, "b": 4.177, "c": 8.514, "beta": 105.04}, "sites": [["Y", "4i", 0.1603, 0, 0.6007], ["Y", "4i", 0.173, 0, 0.0647], ["Y", "4i", 0.4917, 0, 0.269], ["Ge", "4i", 0.3344, 0, 0.1704], ["Te", "2a", 0, 0, 0], ["Te", "4i", 0.3349, 0, 0.6665], ["S", "2c", 0, 0, 0.5]], "relaxed_in": "r²SCAN+rVV10", "starting_structure": "a calculated one from the Alexandria database"}, "values": {"filled_shells": {"Y 4d": {"electrons_per_atom": 2.0, "centre_eV": -3.16, "lower_mark_eV": null, "upper_mark_eV": -0.6}, "Ge 4s": {"electrons_per_atom": 1.3, "centre_eV": -8.42, "lower_mark_eV": -8.8, "upper_mark_eV": -7.4}, "Ge 4p": {"electrons_per_atom": 3.3, "centre_eV": -1.96, "lower_mark_eV": -3.4, "upper_mark_eV": -1.3}, "Te 5s": {"electrons_per_atom": 1.6, "centre_eV": -12.38, "lower_mark_eV": -12.7, "upper_mark_eV": -11.9}, "Te 5p": {"electrons_per_atom": 4.6, "centre_eV": -4.01, "lower_mark_eV": -5.2, "upper_mark_eV": -2.6}, "S 3p": {"electrons_per_atom": 4.7, "centre_eV": -5.25, "lower_mark_eV": -5.9, "upper_mark_eV": -4.1}}, "states_at_the_fermi_level_per_eV_per_atom": 0.32, "mean_states_per_eV_per_atom_in_ranges_from_the_fermi_level": {"−1.5 to 0 eV": 0.24, "−0.3 to 0 eV": 0.28, "0 to 0.3 eV": 0.32, "0 to 1.5 eV": 0.48}, "shares_at_the_fermi_level_percent": {"Y 4d": 82, "Te 5p": 6, "Ge 4p": 5, "S 3p": 1, "the rest": 5}, "states_at_the_fermi_level_per_eV_per_atom_of_its_element": {"Y 4d": 0.53, "Ge 4s": 0.003, "Ge 4p": 0.1, "Te 5s": 0.003, "Te 5p": 0.075, "S 3p": 0.039}}, "ground_state": {"method": "r²SCAN+rVV10", "program": "our DFT code", "energy_above_hull_meV_per_atom": 15, "magnetic_order": "none"}, "notes_on_the_results": {"notes": ["Part of Y 4d lies far down, among the s bands, which pull its lower mark down to −8.6 eV, so that isn't given as a value.", "Within 1.5 eV of the Fermi level the density of states, per eV and atom and averaged over about 0.1 eV, is highest (0.82) at the lower end of that range. Within 1.5 eV of the Fermi level it is lowest (0.085) at −0.85 eV."]}, "run_times": {"this_property": ["Our DFT code, r²SCAN+rVV10 single point with density of states (12 atoms, 405 k-points, 2,048-point k-mesh for the density of states): 1.8 min on 16 vCPUs (AMD EPYC)."]}}